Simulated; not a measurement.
{"formula": "LaVO4", "space_group": "P4/nbm", "property": "lattice thermal conductivity", "of": {"temperature_K": 300}, "method": {"name": "the phonons' Boltzmann equation with three-phonon, four-phonon and isotope scattering, and wave-like tunnelling between branches, on forces from r²SCAN", "program": "The DFT code, phono3py 4.13 and FourPhonon 1.3, with our own scripts for the force constants", "known_error": "In our test of r²SCAN near 300 K on 44 crystals that are bonded in three dimensions, it lay typically 13% above single crystals' measured values and 50% above polycrystals', and one in ten was off by a factor of 2."}, "notes": ["The crystal is taken as perfectly ordered, and any mixing of its elements on one kind of site, as in a solid solution, would usually lower the conductivity, and greatly if their masses differ widely.", "The conductivity is a mean over directions, for the perfect lattice as it is at 0 K, whether or not that survives to this temperature.", "The force constants were fitted to the forces in 76 randomly displaced supercells, with Born charges found by perturbation theory with r²SCAN.", "The strongest bonds set the cubic forces' share, which says little of a loosely held atom.", "The carriers' medians are weighted by the heat that each mode carries, and that of the free path needn't be the product of the other two. These medians follow whichever modes still carry the heat, so more scattering can raise them.", "Branches are counted from the lowest at each wavevector.", "The phonons' mesh has 729 wavevectors, and a listed mode's share of the heat is that of all its equivalent wavevectors together. The modes nearest Γ also stand for the longer waves that the mesh misses, so their shares, and those of the lowest frequencies, depend on the mesh.", "Tunnelling between branches is in the conductivity, and is left out of the shares of the heat and of the medians.", "Wavevectors q are in the reciprocal axes of the conventional cell.", "The remaining notes are on the crystal's structure and ground state.", "In our tests on thirteen oxides of pentavalent V, the gap in r²SCAN was from 13% narrower than the measured one to 30% wider, and more often wider."], "caution": "The crystal's structure or ground state is in some doubt; see the notes after the results.", "structure": {"origin_choice": 2, "cell": {"a": 5.789, "c": 4.788}, "sites": [["La", "2a", 0.25, 0.25, 0], ["V", "2d", 0.75, 0.25, 0.5], ["O", "8m", 0.0877, 0.9123, 0.2705]], "relaxed_in": "r²SCAN", "starting_structure": "a guess, made by putting other elements into a known structure and scaling its cell"}, "values": {"conductivity_W_per_m_K": 6.2, "conductivity_by_axis_W_per_m_K": {"a": 5.9, "b": 5.9, "c": 6.8}, "isotopically_pure_conductivity_W_per_m_K": 6.2, "conductivity_in_100_nm_grains_W_per_m_K": 4.7, "conductivity_by_axis_within_one_100_nm_grain_W_per_m_K": {"a": 4.6, "b": 4.6, "c": 4.8}, "frequency_below_which_heat_is_carried_in_100_nm_grains_cm-1": {"50%": 94, "90%": 358}, "percent_of_heat_by_the_lowest_three_branches_in_100_nm_grains": 53, "lattice_thermal_diffusivity_mm2_per_s": 2.6, "isochoric_heat_capacity_MJ_per_m3_K": 2.35, "heat_carriers": {"median_free_path_nm": 19, "median_speed_km_per_s": 2.9, "median_lifetime_ps": 5.9, "percent_of_heat_capacity_that_carries_half_the_heat": 1.8}, "frequency_below_which_heat_is_carried_cm-1": {"50%": 78, "90%": 289}, "percent_of_heat_by_frequency_cm-1": {"0 to 50": 29, "50 to 100": 35, "100 to 150": 16, "150 to 200": 4, "200 to 250": 4, "250 to 300": 3, "300 to 350": 2, "350 to 400": 2, "400 to 450": 2, "over 450": 4}, "percent_of_heat_by_branch": {"1": 26, "2": 20, "3": 17, "4": 9, "5": 5, "6": 3, "7 to 36": 21}, "modes_that_carry_the_most_heat": [{"branch": 1, "at": "q = (1/9, 0, 0)", "equivalent_wavevectors": 4, "frequency_cm-1": 19, "speed_km_per_s": 2.9, "lifetime_ps": 98, "percent_of_heat": 3.3}, {"branch": 1, "at": "q = (1/9, 1/9, 1/9)", "equivalent_wavevectors": 8, "frequency_cm-1": 34, "speed_km_per_s": 2.7, "lifetime_ps": 62, "percent_of_heat": 3.2}, {"branch": 1, "at": "q = (1/9, 0, 1/9)", "equivalent_wavevectors": 8, "frequency_cm-1": 29, "speed_km_per_s": 2.9, "lifetime_ps": 43, "percent_of_heat": 2.9}, {"branch": 2, "at": "q = (1/9, 0, 1/9)", "equivalent_wavevectors": 8, "frequency_cm-1": 34, "speed_km_per_s": 3.5, "lifetime_ps": 27, "percent_of_heat": 2.6}, {"branch": 3, "at": "q = (1/9, 0, 1/9)", "equivalent_wavevectors": 8, "frequency_cm-1": 63, "speed_km_per_s": 5.9, "lifetime_ps": 9.0, "percent_of_heat": 2.5}, {"branch": 3, "at": "q = (0, 0, 1/9)", "equivalent_wavevectors": 2, "frequency_cm-1": 48, "speed_km_per_s": 6.1, "lifetime_ps": 24, "percent_of_heat": 2.4}, {"branch": 2, "at": "q = (1/9, 0, 0)", "equivalent_wavevectors": 4, "frequency_cm-1": 23, "speed_km_per_s": 3.6, "lifetime_ps": 44, "percent_of_heat": 2.2}, {"branch": 3, "at": "q = (1/9, 0, 0)", "equivalent_wavevectors": 4, "frequency_cm-1": 37, "speed_km_per_s": 5.6, "lifetime_ps": 17, "percent_of_heat": 2.2}], "heat_capacity_weighted_anharmonic_linewidth_percent_of_frequency": 2.3, "cubic_forces_at_classical_thermal_displacements_percent_of_harmonic": 15, "four_phonon_percent_of_heat_carrying_phonons_scattering": 4, "tunnelling_percent_of_conductivity": 6}, "ground_state": {"method": "r²SCAN", "program": "dft", "energy_above_hull_meV_per_atom": 69, "magnetic_order": "none"}, "notes_on_the_results": {"notes": ["The conductivity would be 4% higher without four-phonon scattering, and unchanged in the relaxation-time approximation.", "Our own correction for the longest sound waves, which phono3py's mesh samples poorly, gives 11% of the conductivity.", "The grains' walls are taken to scatter every phonon. The conductivity in grains includes 0.35 W/(m K) of tunnelling, which was calculated again with the walls' scattering added to the modes' widths. The values by axis within one grain include tunnelling.", "Tunnelling isn't calculated again for the mean values without four-phonon scattering and with one isotope of each element, but is held at 0.34 W/(m K).", "By the fitted force constants, the lowest optical mode at Γ is 91 cm⁻¹, moving the atoms mostly along c, with 96% of its kinetic energy on La; and the lowest mode of the waves that double the cell, at A, is 50 cm⁻¹, with 45% of its kinetic energy on La, 33% on V and 22% on O. A mode can be low because its atoms are heavy, so these shares needn't show which atom is held most loosely.", "A separate calculation of its harmonic spectrum, by frozen waves, found no imaginary mode at its own wavevectors.", "The remaining notes are on the crystal's structure and ground state.", "The crystal's relaxation began in space group P2/c with 12 atoms in the primitive cell, and ended within 0.03 Å of the higher symmetry of space group P4/nbm.", "The crystal lies 69 meV per atom above another structure of this formula, one from the Materials Project in space group I4_1/amd.", "Another structure of this formula, a measured one (COD 2300278) in space group P2_1/c, lies 59 meV per atom below the crystal."]}, "run_times": {"this_property": ["Drawing of randomly displaced supercells: 2 s on 4 vCPUs (AMD EPYC).", "r²SCAN single point, 40 runs: from 12 s (48 atoms, 6 k-points) to 21 s (36 atoms, 12 k-points) on 4 vCPUs (AMD EPYC), summing to 12 min.", "r²SCAN single point, 40 runs: from 5 s (48 atoms, 12 k-points) to 20 s (60 atoms, 6 k-points) on 16 vCPUs (AMD EPYC), summing to 7.1 min.", "r²SCAN DFPT permittivity and Born charges with their ground state (12 atoms, 96 k-points): 1.7 min on 16 vCPUs (AMD EPYC).", "phono3py and FourPhonon, phonon Boltzmann transport with three-phonon scattering and randomly sampled four-phonon processes, after a fit of force constants to given forces (12 atoms, 729 three-phonon q-points): 2.9 min on 16 vCPUs (AMD EPYC).", "Together these used 3.9 vCPU-hours."]}}